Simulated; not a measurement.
{"formula": "CuAl0.875In0.125S2", "space_group": "I-42d", "property": "random alloy", "of": {"alloy": "CuAl1-xInxS2", "x": 0.125}, "method": {"name": "r²SCAN on a special quasirandom cell of 128 atoms, at 0 K and without the entropy of mixing; the gap is HSE06's without spin–orbit coupling, self-consistent on one k-point, plus what a dense mesh adds in the end members, and with degenerate band edges averaged", "program": "The DFT code, and icet 4.0 for the arrangement", "known_error": "In our tests on 14 alloys of tetrahedral semiconductors, the gap (with spin–orbit coupling, where that was calculated) was on average 0.2 eV narrower than the measured one (mostly at low temperature); and six alloys' interaction parameters lay on average 0.03 eV from those fitted to phase diagrams, usually above."}, "notes": ["In our tests two codes' mixing energies differed by up to 1.3 meV per atom, which here would be 0.05 eV in the interaction parameter.", "The cell holds only 4 In atoms, so it is a rough stand-in for a random alloy, above all for the bowing.", "The distances are means over each shared site's 4 nearest atoms.", "The formation energy is relative to fcc Cu, fcc Al, tetragonal In and orthorhombic S₈.", "Coordinates of k are in the reciprocal axes of the conventional cell."], "values": {"band_gap_eV": 2.72, "band_gap_with_spin_orbit_eV": 2.71, "gap_type": "direct", "valence_top_at": "Γ", "conduction_bottom_at": "Γ", "gaps_to_the_conduction_edge_at_other_points_eV": {"zone-boundary point k = (0, 0, 1)": 3.23}, "bowing_at_this_x_eV": 1.79, "end_members_gaps_in_this_structure_eV": {"CuAlS2": 3.16, "CuInS2": 1.2}, "mixing_energy_meV_per_atom": 4.3, "interaction_parameter_eV_per_shared_site": 0.156, "formation_energy_eV_per_atom": -0.925, "density_g_per_cm3": 3.68, "volume_Å3_per_atom": 18.7, "volume_above_vegards_law_percent": 0.0, "mean_nearest_neighbour_distances_Å": {"Al–S": 2.27, "In–S": 2.46}}, "structure": {"cell": {"a": 5.322, "c": 10.563}, "sites": [["Cu", "4a", 0, 0, 0], [{"Al": 0.875, "In": 0.125}, "4b", 0, 0, 0.5], ["S", "8d", 0.2525, 0.25, 0.125]], "relaxed_in": "r²SCAN", "starting_structure": "one between the relaxed CuAlS2 and CuInS2, both begun in the structure of CuAlS2, which is a measured one from the Crystallography Open Database"}, "ground_state": {"method": "r²SCAN", "program": "dft", "energy_above_hull_meV_per_atom": 4}, "notes_on_the_results": {"notes": ["The structure is the supercell's average, in CuAlS2's symmetry, and the atoms lie up to 0.20 Å from its sites. A learned potential took the relaxation's first steps, and DFT finished it."]}, "run_times": {"this_property": ["r²SCAN single point, 3 runs (8 atoms): from 7 s (128 k-points) to 10 s (245 k-points) on 4 vCPUs (AMD EPYC), summing to 26 s.", "r²SCAN relaxation (8 atoms, 75 k-points, 4 steps): 9 s on 4 vCPUs (AMD EPYC).", "r²SCAN single point with band energies, 3 runs (8 atoms): from 6 s (75 k-points, bands at 11 k-points) to 11 s (75 k-points, bands at 61 k-points) on 4 vCPUs (AMD EPYC), summing to 24 s.", "The learned potential PET-MAD, first guess at the structure, which DFT may not use (8 atoms): 16 s on 4 vCPUs (AMD EPYC).", "r²SCAN single point, 8 runs (8 atoms): from 6 s (75 k-points, light settings) to 12 s (128 k-points) on 4 vCPUs (AMD EPYC), summing to 73 s.", "r²SCAN relaxation, 2 runs (8 atoms): 9 s (75 k-points, 5 steps) and 12 s (147 k-points, 4 steps) on 4 vCPUs (AMD EPYC).", "r²SCAN relaxation (128 atoms, 2×2×2 k-mesh, 4 steps): 2.4 min on 16 vCPUs (AMD EPYC).", "r²SCAN single point with band energies, 3 runs (8 atoms): from 7 s (16 k-points, bands at 2 k-points) to 22 s (147 k-points, bands at 90 k-points) on 4 vCPUs (AMD EPYC), summing to 37 s.", "r²SCAN single point with band energies (128 atoms, 1 k-point, bands at 2 k-points): 28 s on 16 vCPUs (AMD EPYC).", "The learned potential PET-MAD, relaxations of the shaken end members, with the choice of their supercell (128 atoms): 84 s on 4 vCPUs (AMD EPYC).", "HSE06 single point with band energies, 2 runs (8 atoms, bands at 2 k-points): 13 s (75 k-points) and 18 s (16 k-points) on 16 vCPUs (AMD EPYC).", "HSE06 single point with band energies, 2 runs (8 atoms, bands at 2 k-points): 20 s (16 k-points) and 22 s (5×5×5 k-mesh) on 16 vCPUs (AMD EPYC).", "icet and the learned potential PET-MAD, search for a special quasirandom structure, and its relaxation to start DFT from (128 atoms): 51 s on 4 vCPUs (AMD EPYC).", "r²SCAN+SOC single point with band energies (8 atoms, 16 k-points, bands at 2 k-points): 15 s on 4 vCPUs (AMD EPYC).", "r²SCAN+SOC single point with band energies (8 atoms, 16 k-points, bands at 2 k-points): 19 s on 4 vCPUs (AMD EPYC).", "HSE06 single point with unfolded bands (128 atoms, 1 k-point, bands at 2 k-points): 25 min on 32 vCPUs (AMD EPYC).", "Together these used 15 vCPU-hours.", "Its runs, timed or not, include those on its pure end members."]}}